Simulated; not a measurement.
{"formula": "C16H12CdO5", "space_group": "P2/c", "property": "spin–orbit splittings at the band edges", "method": {"name": "r²SCAN with spin–orbit coupling", "program": "dft", "known_error": "In our tests on 11 semiconductors with no atom heavier than tellurium, r²SCAN's split-off energies were typically 5% under the measured ones (in Carrier and Wei, arXiv:cond-mat/0403409), while its gaps are usually too narrow, and its spin splittings have had only one test against measurement (Sakano et al., arXiv:1205.3005)."}, "notes": ["The bands, and so the gap, were made self-consistent with spin–orbit coupling, with no atom moved.", "The crystal has an inversion, which with time reversal keeps every level twofold, so no band's spins are split.", "Coordinates of k are in the reciprocal axes of the conventional cell.", "The remaining notes are on the crystal's structure and ground state.", "The gap in r²SCAN+rVV10 is typically 20 to 30% too narrow, by our tests."], "caution": "The crystal's structure or ground state is in some doubt; see the notes after the results.", "values": {"r²SCAN_gap_without_the_coupling_eV": 1.95, "r²SCAN_gap_with_the_coupling_eV": 1.95, "valence_top_at": "near k = (0.5, 0.04, 0)", "conduction_bottom_at": "zone-boundary point k = (0.5, 0.5, 0)", "valence_spin_splitting_meV": 0, "valence_spin_splitting_coefficient_α_eV_Å": 0, "conduction_spin_splitting_meV": 0, "conduction_spin_splitting_coefficient_α_eV_Å": 0}, "structure": {"cell": {"a": 15.122, "b": 6.395, "c": 6.796, "beta": 91.79}, "sites": [["Cd", "2e", 0, 0.164, 0.25], ["H", "4g", 0.0363, 0.3936, 0.6724], ["H", "4g", 0.1813, 0.4461, 0.4641], ["H", "4g", 0.2966, 0.1292, 0.1688], ["H", "4g", 0.3288, 0.4035, 0.9265], ["H", "4g", 0.4462, 0.0217, 0.634], ["H", "4g", 0.4594, 0.2861, 0.9527], ["C", "4g", 0.1413, 0.0538, 0.5921], ["C", "4g", 0.2297, 0.1484, 0.5692], ["C", "4g", 0.2395, 0.3538, 0.5019], ["C", "4g", 0.3048, 0.0292, 0.6159], ["C", "4g", 0.3229, 0.4381, 0.4813], ["C", "4g", 0.388, 0.1142, 0.5957], ["C", "4g", 0.3992, 0.3202, 0.5292], ["C", "4g", 0.4886, 0.4005, 0.5184], ["O", "2e", 0, 0.5125, 0.25], ["O", "4g", 0.0714, 0.1644, 0.5658], ["O", "4g", 0.1369, 0.1359, 0.1418]], "relaxed_in": "r²SCAN+rVV10", "starting_structure": "a measured one from the Crystallography Open Database"}, "ground_state": {"method": "r²SCAN+rVV10", "program": "dft", "energy_above_hull_meV_per_atom": 156, "magnetic_order": "none"}, "notes_on_the_results": {"notes": ["Without the coupling, neither edge is a threefold level that lies clear of the other bands, so no split-off energy is given.", "The remaining notes are on the crystal's structure and ground state.", "Its volume ends 6% smaller than in the measured structure from which it began."]}, "run_times": {"this_property": ["r²SCAN single point, 2 runs (68 atoms): 9 s (18 k-points) and 19 s (60 k-points) on 16 vCPUs (AMD EPYC).", "r²SCAN single point with band energies, 3 runs (68 atoms, 18 k-points): from 14 s (bands at 9 k-points) to 21 s (bands at 45 k-points) on 16 vCPUs (AMD EPYC), summing to 54 s.", "r²SCAN+SOC single point with band energies (68 atoms, 18 k-points, with a search for the band edges over many further k-points): 33 s on 16 vCPUs (AMD EPYC).", "Together these used 31 vCPU-minutes."]}}